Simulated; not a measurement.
{"formula": "Pt2RhSb", "space_group": "P4/mmm", "property": "surface energy and work function", "of": {"face": "(0 0 1)", "termination": "half a plane of RhSb, with 2 Pt at 2.06 Å beneath it as cut"}, "method": {"name": "r²SCAN on a slab", "program": "dft", "known_error": "In our r²SCAN tests, work functions were 0.2 eV too low on average and up to 0.7 (37 faces of 16 crystals), and five elements' mean surface energies within 21% of measurement; compounds' are untested."}, "notes": ["The surface stress is rough: in our test on one face of a metal, it went from 0.8 to 1.9 N/m with the mesh and the thickness.", "The cut leaves half of one plane on each side, and a face that ends in a whole plane can have very different values.", "The cut breaks 25.6 Pt–Rh (2.85 Å), 25.6 Pt–Sb (2.85 Å) and 12.8 Rh–Sb (2.79 Å) bonds per nm², for the two new faces together.", "The slab is bare and stoichiometric. A learned potential (PET-OMat) chose its cut and starting positions, from which r²SCAN relaxed it, with its middle held. A reconstruction may have been missed, and no other thickness was tried.", "The values leave out spin–orbit coupling."], "caution": "Some of these results are doubtful; see the notes after them.", "structure": {"cell": {"a": 3.949, "c": 4.118}, "sites": [["Pt", "2e", 0, 0.5, 0.5], ["Rh", "1a", 0, 0, 0], ["Sb", "1c", 0.5, 0.5, 0]], "relaxed_in": "r²SCAN", "starting_structure": "a calculated one from the Alexandria database", "slab": {"atoms": 32, "thickness_A": 16.5, "surface_cell": {"a": 5.58, "b": 5.58, "gamma": 90.0}}}, "values": {"surface_energy_J_per_m2": 1.4, "work_function_eV": 4.2, "tensile_surface_stress_averaged_over_directions_N_per_m": 2.9, "outer_atoms_move_out_from_slab_middle_A": {"Rh": -0.28, "Sb": -0.19}}, "ground_state": {"method": "r²SCAN", "program": "dft", "energy_above_hull_meV_per_atom": 63, "magnetic_order": "none"}, "notes_on_the_results": {"notes": ["Relaxed in a learned potential, the crystal itself gains a little by distorting, which may have lowered this surface energy by up to 0.06 J/m².", "Another cut of this face gives 1.42 J/m², as the mean of its two sides."]}, "run_times": {"this_property": ["The learned potential PET-OMat, first guess at the structure, which DFT may not use (4 atoms): 10 s on 4 vCPUs (AMD EPYC).", "The learned potential PET-OMat, screening and relaxations of candidate slabs, 3 runs (at most 112 atoms): from 42 s (1 face) to 2.9 min (13 faces) on 16 vCPUs (AMD EPYC), summing to 4.4 min.", "r²SCAN relaxation in a fixed cell, 5 runs (cell with vacuum): from 29 s (16 atoms, 100 k-points, 5 steps) to 1.8 min (40 atoms, 35 k-points, 6 steps) on 16 vCPUs (Intel Xeon), summing to 5.4 min.", "r²SCAN single point, 5 runs: from 27 s (8 atoms, 1,610 k-points) to 1.8 min (40 atoms, 70 k-points, cell with vacuum) on 16 vCPUs (Intel Xeon), summing to 6.2 min.", "r²SCAN single point, 5 runs: from 21 s (4 atoms, 3,136 k-points) to 90 s (16 atoms, 196 k-points, cell with vacuum) on 4 vCPUs (Intel Xeon), summing to 5.0 min.", "Together these used 4.6 vCPU-hours.", "These runs were for 5 cuts of its faces together."]}}